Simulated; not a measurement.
{"formula": "Ni5Cu2Zn5", "space_group": "C2/m", "property": "electric field gradients and quadrupole couplings", "method": {"name": "r²SCAN", "program": "our DFT code", "known_error": "In our tests on 74 crystals, 83 quadrupole couplings of various elements lay typically 10% from the measured ones, and within 25% four times in five, though small ones can be far off."}, "notes": ["The gradients are for atoms at rest. Vzz is the tensor's principal value of largest size. A coupling is the size of eQVzz/h, for the isotope's tabulated quadrupole moment Q (Stone, IAEA, INDC(NDS)-0833, 2021). A site's number counts its element's sites in the structure's order."], "caution": "Some of these results are doubtful; see the notes after them.", "values": {"sites": {"Ni1": {"Vzz_1e21_V_per_m2": -2.54, "asymmetry": 0.62, "isotope": "61Ni", "quadrupole_coupling_size_MHz": 9.95, "highest_NQR_line_MHz": 5.28}, "Ni2": {"Vzz_1e21_V_per_m2": 2.43, "asymmetry": 0.09, "isotope": "61Ni", "quadrupole_coupling_size_MHz": 9.51, "highest_NQR_line_MHz": 4.76}, "Ni3": {"Vzz_1e21_V_per_m2": -1.85, "asymmetry": 0.37, "isotope": "61Ni", "quadrupole_coupling_size_MHz": 7.27, "highest_NQR_line_MHz": 3.71}, "Cu": {"Vzz_1e21_V_per_m2": 1.86, "asymmetry": 0.27, "Vzz_axis": "along c", "isotope": "63Cu", "quadrupole_coupling_size_MHz": 9.9, "highest_NQR_line_MHz": 5.01}, "Zn1": {"Vzz_1e21_V_per_m2": -3.18, "asymmetry": 0.14, "isotope": "67Zn", "quadrupole_coupling_size_MHz": 9.37, "highest_NQR_line_MHz": 2.8}, "Zn2": {"Vzz_1e21_V_per_m2": -1.04, "asymmetry": 1.0, "isotope": "67Zn", "quadrupole_coupling_size_MHz": 3.06, "highest_NQR_line_MHz": 0.81}, "Zn3": {"Vzz_1e21_V_per_m2": 2.04, "asymmetry": 0.36, "isotope": "67Zn", "quadrupole_coupling_size_MHz": 6.01, "highest_NQR_line_MHz": 1.76}}}, "structure": {"cell": {"a": 11.038, "b": 3.505, "c": 8.102, "beta": 117.34}, "sites": [["Ni", "2a", 0, 0, 0], ["Ni", "4i", 0.0827, 0, 0.7499], ["Ni", "4i", 0.166, 0, 0.5005], ["Cu", "4i", 0.3326, 0, 0.0011], ["Zn", "2d", 0, 0.5, 0.5], ["Zn", "4i", 0.2515, 0, 0.2509], ["Zn", "4i", 0.4202, 0, 0.752]], "relaxed_in": "r²SCAN", "starting_structure": "a calculated one from the Alexandria database"}, "ground_state": {"method": "r²SCAN", "program": "our DFT code", "energy_above_hull_meV_per_atom": 61, "magnetic_order": "none"}, "notes_on_the_results": {"notes": ["By Löwdin's projections, Cu's d orbitals hold 9.79 electrons, and dxy + dx²−y² − (dxz + dyz)/2 − dz² is 0.00, with z along the axis of Vzz. These counts move charge from anions to cations, so they compare only between sites with like neighbours, and to about 0.03 electron. A positive imbalance makes Vzz more positive, but uneven p orbitals, which aren't counted, often outweigh it.", "The gradient at Ni1, Ni2 and Ni3 is less sure than the known error says. In our repeats of gradients over 0.3 × 10²¹ V/m² that passed our other checks, our DFT code's and VASP's sizes differed by over a quarter at 17 of 48 sites of Ni and 12 of 44 of Ir, against 4% of all others.", "At Ni1, Ni2, Ni3, Zn1, Zn2 and Zn3, a coarser mesh of k-points may change the gradient by up to a quarter, or by 0.04 × 10²¹ V/m² where it is small.", "Where the asymmetry is near 1, Vzz's sign and axis say little."]}, "run_times": {"this_property": ["Our DFT code, r²SCAN single point with electric field gradients, 2 runs (12 atoms): 29 s (735 k-points) and 56 s (1,470 k-points) on 16 vCPUs (Intel Xeon).", "Our DFT code, r²SCAN single point (12 atoms, 735 k-points): 51 s on 16 vCPUs (Intel Xeon).", "Together these used 36 vCPU-minutes."]}}